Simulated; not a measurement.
{"formula": "BaSr3Np2N6", "space_group": "C2/m", "property": "refractive index and optical absorption", "method": {"name": "r²SCAN by independent particles, moved to HSE06's gap, without excitons, local fields, phonons or spin–orbit coupling", "program": "dft", "known_error": "We have no test on magnets, and in our tests on 54 other crystals with direct gaps over 1.2 eV, it missed the refractive index measured below the gap by 3% on average."}, "notes": ["Spin–orbit coupling, which is left out, splits a partly filled f shell, and may change the gap and this spectrum markedly.", "The onsets share the error of HSE06's gap. We have no test on such magnets, and in our tests on four magnetic dioxides of actinides HSE06 missed the measured gap by 0.3 eV on average.", "Coordinates of k are in the reciprocal axes of the conventional cell.", "The remaining notes are on the crystal's structure and ground state.", "A partly filled 5f shell has several states in r²SCAN, and a calculation can end in one that is up to 0.1 eV per atom above the lowest, with another gap and another ranking of the magnetic orders.", "The ground state's moments on neptunium are the spins alone, without the orbital moments that spin–orbit coupling brings. The real moments on neptunium, and their order, may be quite different, or they may vanish.", "r²SCAN puts the filled 5f levels of neptunium too high and the empty ones too low, so the real gap may be much wider than r²SCAN's.", "r²SCAN can choose the wrong magnetic order, or give one to a crystal that really has none."], "caution": "Some of these results are doubtful; see the notes after them.", "values": {"refractive_index_at_long_wavelengths": 2.56, "electronic_permittivity": 6.6, "refractive_index_at_589_nm": 2.87, "refractive_index_at_589_nm_by_polarisation": {"at 9° from c": 2.71, "along b": 2.77, "nearly perpendicular to the bc plane": 3.13}, "birefringence_at_long_wavelengths": 0.418, "birefringence_at_589_nm": 0.425, "abbe_number": null, "onset_of_direct_absorption_at_1_per_μm_eV": 1.62, "onset_above_band_gap_eV": 0.03, "onset_of_direct_absorption_at_10_per_μm_eV": 2.34, "direct_absorption_at_589_nm_per_μm": 5.3, "efficiency_of_an_ideal_solar_cell_0.5_μm_thick_by_direct_absorption_percent": 28.2}, "structure": {"cell": {"a": 15.796, "b": 3.72, "c": 7.459, "beta": 102.51}, "sites": [["Ba", "2a", 0, 0, 0], ["Sr", "2c", 0, 0, 0.5], ["Sr", "4i", 0.3302, 0, 0.1585], ["Np", "4i", 0.3269, 0, 0.6645], ["N", "4i", 0.1735, 0, 0.1304], ["N", "4i", 0.1912, 0, 0.5912], ["N", "4i", 0.4581, 0, 0.7092]], "relaxed_in": "r²SCAN", "starting_structure": "a calculated one from the Alexandria database"}, "ground_state": {"method": "r²SCAN", "program": "dft", "energy_above_hull_meV_per_atom": 47, "magnetic_order": "antiferromagnetic", "kind_of_order_is_decided_in_this_method": false}, "notes_on_the_results": {"notes": ["Every transition is moved up by 1.03 eV, which makes the least direct gap 1.59 eV, as in HSE06. That is also its band gap.", "The transition across r²SCAN's least direct gap, at the zone-boundary point k = (1, 0, 0), is weak: its Kane energy 2|p|²/m is 0.11 eV, as a mean over polarisations. No transition at that point up to 3.0 eV higher has a mean Kane energy of 1 eV.", "Some polarisation reaches 1 per μm at 1.59 eV, and at 2.03 eV all of them do, a spread of 0.43 eV. The first polarisation lies along b and the last at 13° from a, 90° apart.", "Up to 9 eV, the mean ε₂, smoothed by 0.1 eV, has a peak of 7.4 at 5.4 eV.", "Light of 589 nm lies above the direct gap, so the index there is the real part of a complex one, which we haven't tested and which can change fast with the wavelength. The mean index rises by 0.0323 from 656 to 486 nm, for an Abbe number of 57.7, which doesn't count, since the crystal absorbs at or near those wavelengths.", "The mean indices, the absorption, its onsets and the efficiency are from n and k averaged over the three principal polarisations, whose permittivities are the eigenvalues of the complex tensor. The electronic permittivity is the mean of those eigenvalues in the static limit, and so needn't be the mean index squared. At 589 nm the three polarisations have indices of 2.71, 2.77 and 3.13, and coefficients 4πk/λ of 4.6, 7.7 and 3.5 per μm. The onsets that are given for single polarisations are for linear ones, which needn't be these. Where the polarisations differ much, a real film or powder can be far from their mean, depending on its grains' size and orientation.", "Sunlight (AM1.5G) offers 25.7 mA/cm² above the band gap of 1.59 eV, of which a film 500 nm thick on a mirror, with no reflection at its front, absorbs 23.7. With only the radiative loss of a perfect absorber with that gap, a film's efficiency would be 28.2%. That is as uncertain as the absorption near the edge.", "The shift exceeds the gap that it corrects, so the strength of the absorption near the edge is uncertain. Where that absorption is strong, the index is uncertain too, even at long wavelengths. In a magnet one shift for all transitions is crude, and those within an ion's own shell, which colour many such crystals, are missing. With Np, spin–orbit coupling could lower the edge by anything from almost nothing to about 1.2 eV, and no value from this spectrum is corrected for that. If p, d or f levels of Np form a band edge, spin–orbit coupling mixes them, which can brighten a weak or forbidden transition, though not one that parity forbids, and can shrink the spread between polarisations. r²SCAN misplaces the f levels of Np, so the transitions from or to them are unreliable."]}, "run_times": {"this_property": ["HSE06 single point with band energies, 2 runs (12 atoms, 36 k-points, bands at 3 k-points, spin-polarised): 3.8 to 4.8 min each on 16 vCPUs (Intel Xeon).", "PBEsol+U single point, 2 runs (12 atoms, 15 k-points, spin-polarised): 23 to 43 s each on 4 vCPUs (Intel Xeon).", "PBEsol+U search for the lowest filling of the orbitals (12 atoms, 15 k-points, spin-polarised, light settings): 59 s on 4 vCPUs (Intel Xeon).", "r²SCAN single point with independent-particle optics, 2 runs (12 atoms, 200 k-points, spin-polarised): 2.0 min (1 k-point for the optics, 61 empty bands) and 17 min (87 empty bands, k·p interpolation between the k-points) on 16 vCPUs (Intel Xeon).", "Together these used 7.5 vCPU-hours."]}}